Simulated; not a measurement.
{"title": "Diffusion of Ir through HfN, by Hf vacancies", "series": ["Guests in HfN, on the Hf site", "Ir in conducting nitrides, on a metal's site"], "method": "Plane-wave PAW DFT in our DFT code, in a neutral periodic cell of the ideal crystal, of fixed size, at 0 K, with no zero-point energy or spin–orbit coupling. The learned potential PET-OMat-S 1.0 proposed starting structures, and gives none of the values. r²SCAN relaxed them with quicker settings: a 2×2×2 k-mesh, a smearing of 0.2 eV, coarser grids, larger cores for a host's late metals, and plane waves that fade out around 390 eV. r²SCAN's energies are single points at those structures, on a 6×6×6 mesh (interpolated from a coarser one) with that cutoff at 570 eV and a search for lower electronic and magnetic states, and are extrapolated from a smearing of 0.1 eV to none. PBEsol, RPBE and optB86b-vdW gave single points on the coarse mesh, with spin only where r²SCAN has moments and with those structures stretched to each one's own lattice, and take r²SCAN's correction for the mesh.", "search": "The potential found 15 forms and tried 102 paths between them. r²SCAN then made 18 relaxations, screened the saddles that could matter by single points, and made 17 climbing-image elastic bands, from bent starts. No saddle's vibrations were calculated. The search allows one vacancy, within 5.8 Å of the guest, and at most one host atom on a wrong site, so it leaves out clusters of vacancies. This is diffusion through the perfect lattice, while in a real film grain boundaries are often much faster.", "definitions": "The migration barrier is the highest saddle of the lowest path found on which the guest can travel without end, over the defect's lowest form. The pair has to travel as a whole, so the vacancy must also get round the guest, or leave it and come back. A binding energy is positive where the two attract. The activation energies are the highest saddle over the lone guest on its site, with and without the cost of making the vacancy, and hold at low temperature while few guests are paired. But where a vacancy costs less than the binding energy, most guests on these sites are paired in equilibrium, so the one with equilibrium vacancies counts from the pair, and equals the migration barrier. Clusters aren't allowed for. A guest that prefers another sort of site has to pay that difference too. A removed host atom goes to a reservoir at either of two limits. Each is where the host meets that pure element (hexagonal close-packed Hf; N₂ gas) or, if that comes first, where the other element's vacancies cost nothing. Each method has its own limits, which are named as in r²SCAN. These are outer bounds, which ignore antisites, the host's other compounds and any that the guest would form. A relaxation volume is by how much the defect would swell a free crystal, and directions are on the conventional cell's three axes.", "known_errors": "Against measurements, the main method's activation energies with equilibrium vacancies, taken at a pure element's chemical potential or midway between the two and not at these records' narrower limits, were 51% off on average (2.25 eV, and at worst 101% too high, for Mo in MoSi₂) for 10 cases in TiC, ZrC, NbC, NiAl, MoSi₂, TiSi₂, CoSi₂ and TiN, and 9 were too high. That misses our mark for the values. The other functionals erred alike. The cell's size and the search's limits explain a part. The rest, which wasn't tested, is probably that real samples are off stoichiometry, and diffuse by clusters of defects or along boundaries. So diffusion in a real film may be many decades faster. The barrier wasn't checked apart from the other terms. In tests, a final mesh 1.6 times as dense moved 9 barriers by 0.01 eV on average (0.4% of their size, and 0.03 eV at most), and 21 vacancies' formation energies by 0.03 eV on average (1.4% of their size, and 0.13 eV at most). Cells of twice the size moved 14 barriers by 0.09 eV on average (3.0% of their size, and 0.39 eV at most), and 12 vacancies' formation energies by 0.07 eV on average (2.3% of their size, and 0.29 eV at most). VASP in our DFT code's place moved 7 barriers by 0.01 eV on average (0.3% of their size, and 0.02 eV at most), and 4 vacancies' formation energies by 0.01 eV on average (0.3% of their size, and 0.02 eV at most). The search can miss a lower path or form. Of 53 routes that a test searched again, twice as hard and with other potentials, 4 ended with a saddle or a resting form over 0.1 eV lower, and 2 with one that much higher, by up to 23% of the barrier. Binding energies are less sure in proportion. The denser mesh moved 7 of them by 0.03 eV on average (9% of their size, and 0.06 eV at most), and the larger cells moved 10 by 0.04 eV (10%, and 0.14 eV at most).", "host": {"name": "HfN", "structure": "rock salt", "space_group": "Fm-3m (225)", "r²SCAN lattice constants, Å": [4.526, 4.526, 4.526], "r²SCAN bulk modulus, GPa": 282, "supercell": "128 sites, at least 12.8 Å from their images", "formation energy, eV per atom": {"r²SCAN": -1.88, "PBEsol": -1.88, "RPBE": -1.46, "optB86b-vdW": -1.88}, "r²SCAN mean Bader charges, e": {"Hf": 2.02, "N": -2.02}, "r²SCAN chemical potentials, in eV from the pure elements'": {"Hf-rich (where N vacancies cost nothing)": {"Hf": -0.43, "N": -3.33}, "N-rich (where Hf vacancies cost nothing)": {"Hf": -1.31, "N": -2.44}}}, "values": {"migration barrier, eV": {"r²SCAN": 2.83, "PBEsol": 2.88, "RPBE": 2.57, "optB86b-vdW": 2.83}, "vacancy's formation energy, eV": {"against pure Hf": {"r²SCAN": 1.31, "PBEsol": 2.24, "RPBE": 1.14, "optB86b-vdW": 1.98}, "Hf-rich (where N vacancies cost nothing)": {"r²SCAN": 0.88, "PBEsol": 1.9, "RPBE": 0.77, "optB86b-vdW": 1.66}, "N-rich (where Hf vacancies cost nothing)": {"r²SCAN": 0.0, "PBEsol": 0.0, "RPBE": 0.0, "optB86b-vdW": 0.0}}, "activation energy with equilibrium vacancies, eV": {"Hf-rich (where N vacancies cost nothing)": {"r²SCAN": 3.64, "PBEsol": 4.69, "RPBE": 3.26, "optB86b-vdW": 4.39}, "N-rich (where Hf vacancies cost nothing)": {"r²SCAN": 2.83, "PBEsol": 2.88, "RPBE": 2.57, "optB86b-vdW": 2.83}}, "binding energy of the lowest pair, eV": {"r²SCAN": 0.07, "PBEsol": 0.09, "RPBE": 0.08, "optB86b-vdW": 0.1}, "activation energy at a fixed concentration of vacancies, eV": {"r²SCAN": 2.76, "PBEsol": 2.79, "RPBE": 2.49, "optB86b-vdW": 2.73}, "the path's highest hop that moves the guest": {"in which": "the guest moves 1.23 Å", "its top over the lowest pair, eV": {"r²SCAN": 0.68, "PBEsol": 0.83, "RPBE": 0.63, "optB86b-vdW": 0.73}}, "directions": "That barrier is for travel in all three dimensions.", "agreement": "r²SCAN, PBEsol, RPBE and optB86b-vdW put the migration barrier from 2.57 to 2.88 eV, a spread of 11% of r²SCAN's value."}, "rates": {"about": "Each is log₁₀ of a rate in s⁻¹, as ν exp(−E/kT) with that functional's energy. ν is 4.6 THz, the frequency in a sine-shaped well of the limiting hop's r²SCAN height, length and mass. That leaves out the entropy and the number of equivalent hops, which can add two or more decades, and an error of 0.1 eV is 0.75 decades at 400 °C.", "one pair's passages over the highest saddle": {"100 °C": {"r²SCAN": -25.5, "PBEsol": -26.3, "RPBE": -22.1, "optB86b-vdW": -25.6}, "400 °C": {"r²SCAN": -8.5, "PBEsol": -8.9, "RPBE": -6.6, "optB86b-vdW": -8.5}, "800 °C": {"r²SCAN": -0.6, "PBEsol": -0.9, "RPBE": 0.6, "optB86b-vdW": -0.6}}}, "the lowest form, in r²SCAN": {"form": "The guest lies off the sites, 0.99 Å from the nearest. Empty sites: Hf (1.0 Å from the guest), Hf (2.2 Å from the guest).", "guest's nearest atoms' distances, Å": {"N": [1.99, 1.99]}, "guest's Bader charge, e": -0.14, "guest's Bader volume, Å³": 19.3, "guest's moment, μB": 0.0, "relaxation volume, Å³": 3.2, "atoms around the guest (x y z from it, Å)": "N -0.01 1.79 -0.86; N -0.01 -0.87 1.79; N 2.42 -0.74 -0.74; N -2.43 -0.74 -0.74; Hf 2.17 1.52 -0.62; Hf 2.17 -0.62 1.52; Hf -2.18 1.52 -0.62; Hf -2.18 -0.62 1.52; N -0.01 -0.74 -3.10; N -0.01 -3.10 -0.74; N 2.39 1.60 1.60; N -2.40 1.60 1.60; Hf -0.01 1.48 -2.98; Hf -0.01 -2.98 1.49"}, "the highest saddle, in r²SCAN": {"on a hop in which": "an atom of Hf moves 1.72 Å", "that atom's nearest atoms' distances, Å": {"N": [1.97, 2.11, 2.12]}, "guest's nearest atoms' distances, Å": {"N": [1.99, 2.07, 2.5], "Hf": [2.55]}, "guest's Bader charge, e": -0.47, "guest's Bader volume, Å³": 17.6, "guest's moment, μB": 0.0, "relaxation volume, Å³": 8.2, "atoms around the guest (x y z from it, Å)": "N -0.56 -1.92 0.05; N 1.94 0.72 0.07; N -0.56 0.68 -2.34; Hf 1.86 -1.74 0.10; Hf -0.50 -1.61 -2.18; Hf -1.82 1.20 1.73; N -0.30 0.46 2.74; Hf 1.73 0.62 -2.17; Hf -0.47 -1.64 2.30; Hf 1.73 0.64 2.29; N -0.65 2.92 0.07; N -2.95 0.73 0.00; Hf -2.70 -1.51 0.11; Hf 1.58 2.87 0.15; N 1.78 -1.66 -2.20; N 1.79 -1.66 2.38"}, "path": {"about": "Energies here are r²SCAN's with the quicker settings, over form A, which is the lowest with the final ones. These hops can be repeated without end, and each round advances the guest by 1.6 Å along [1 -1 0] on average.", "forms": {"A": {"energy, eV": 0.0, "form": "The guest lies off the sites, 0.99 Å from the nearest. Empty sites: Hf (1.0 Å from the guest), Hf (2.2 Å from the guest)."}, "B": {"energy, eV": 0.55, "form": "The guest lies off the sites, 0.78 Å from the nearest. Empty sites: Hf (0.8 Å from the guest), Hf (3.3 Å from the guest)."}, "C": {"energy, eV": 2.43, "form": "The guest lies off the sites, 0.87 Å from the nearest. Empty or shared sites: Hf (0.9 Å from the guest), Hf (3.8 Å from the guest), Hf (3.8 Å from the guest). An atom of Hf (2.6 Å from the guest) lies off the sites, 1.97 Å from an atom of N."}}, "hops": [{"from": "A", "to": "B", "in which": "the guest moves 1.3 Å", "top, eV": 0.68}, {"from": "B", "to": "C", "in which": "an atom of Hf moves 1.72 Å", "top, eV": 2.84}, {"from": "C", "to": "B", "in which": "an atom of Hf moves 1.72 Å", "top, eV": 2.84}, {"from": "B", "to": "A", "in which": "the guest moves 1.3 Å", "top, eV": 0.68}, {"from": "A", "to": "A", "in which": "the guest moves 1.23 Å", "top, eV": 0.7}]}, "run_times": ["r²SCAN relaxation of the perfect supercell, in our DFT code (128 atoms): 129 s on 16 vCPUs (AMD EPYC).", "r²SCAN single points at the full cutoff, on the fine mesh with a search for lower electronic states, and on the coarse mesh, in our DFT code, 8 runs (127 to 128 atoms): 51 to 80 s each on one H100.", "single points in PBEsol, RPBE, optB86b-vdW, in our DFT code, 2 runs (127 to 128 atoms): 234 to 352 s each on 8 vCPUs (AMD EPYC).", "relaxations of a reference crystal or molecule in each functional, in our DFT code, 8 runs (1 to 2 atoms): 7 to 40 s each on 8 vCPUs (AMD EPYC, Intel Xeon).", "a search for forms and paths with the learned potential PET-OMat-S 1.0, which only proposes structures (127 atoms): 912 s on 8 vCPUs (AMD EPYC).", "a stretch of the search for the lowest path, which is many r²SCAN relaxations and elastic bands, in our DFT code (127 atoms): 526 s on one H100.", "single points in PBEsol, RPBE, optB86b-vdW, in our DFT code, 2 runs (127 to 128 atoms): 16 to 47 s each on one H100.", "a search for single sites' forms with the learned potential PET-OMat-S 1.0, which only proposes structures, 2 runs (127 to 128 atoms): 148 to 274 s each on 4 vCPUs (AMD EPYC, Intel Xeon).", "r²SCAN relaxations of one site, in our DFT code, 2 runs (127 to 128 atoms): 121 to 476 s each on 8 vCPUs (AMD EPYC, AMD EPYC 9755).", "r²SCAN single points at the full cutoff, on the fine mesh with a search for lower electronic states, and on the coarse mesh, in our DFT code (127 atoms): 1,711 s on 32 vCPUs (AMD EPYC 9755)."]}